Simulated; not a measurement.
{"conductor": "RuAl (CsCl type)", "boundary": "Σ7 (321)[-111] symmetric tilt boundary", "disorientation_deg": 38.2, "guest": "Cl in place of Ru", "series": ["The resistance that guests add to the Σ7 (321)[-111] symmetric tilt boundary of RuAl (CsCl type)", "The resistance that Cl adds to conductors' grain boundaries"], "method": "Landauer transmission at zero bias between two semi-infinite perfect crystals, from plane-wave PAW DFT in our DFT code, in r²SCAN, PBEsol and LAK (the meta-GGA of Lebeda, Aschebrock and Kümmel), all on one structure. The junction's potential comes from a slab of 122 atoms, with about 15 Å or more of each crystal, k-points that span 38 Å or more, a Gaussian smearing of 0.1 eV and no search for lower electronic states. Each crystal's potential comes from a bulk run of its own. The plane waves fade out smoothly around 450 eV in r²SCAN, 390 eV in PBEsol and 570 eV in LAK. The conductance per area, G, is averaged over the electrons' energies at 300 K, with the atoms at rest, and is summed over 481 inequivalent k-points in r²SCAN, which the program refined. With G₁ and G₂ the perfect crystals' ballistic conductances, the specific resistance is 1/G − (1/G₁ + 1/G₂)/2, a formula that takes the arriving electrons' directions to be randomised. 1 fΩ m² is 10⁻¹⁵ Ω m². Those sizes and methods are of the cell with 3.0 guests per nm². The clean boundary has the same cutoffs, in its own repeat.", "structure_found_by": "The clean boundary is flat, ordered and at 0 K. 764 trials on interatomic potentials, ranked by the learned potential PET-MAD, proposed its forms, at the crystal's own composition. r²SCAN relaxed the best in a periodic bicrystal, whose boundaries are about 12 Å apart, and this is the lowest that ended soundly, or the simplest that ties with it. It was then set between two perfect crystals at r²SCAN's lattice, which were held at the offset of that bicrystal's grains, and r²SCAN relaxed the 19 Å between them again, in a slab with about 7 Å or more of each. At 1.0 guests per nm², a learned potential proposed the guest's sites, r²SCAN relaxed 6 of them, and the lowest sound one was taken. Each denser cell starts from that site in a smaller repeat, with no new search, so it needn't be the lowest form at its coverage, and whether it would form wasn't calculated. Every cell was relaxed as a bicrystal with guests at one of its two boundaries, whose grains could part and slide, and then between perfect crystals as the clean one was. The guests are an ordered array, and not a random one. The dilute guest had no moment over 0.1 μB, so no cell has spin.", "tests": "On 15 ordered grain boundaries in 11 conductors, 25 Å of each crystal in the slab changed the resistance by at most 0.5%. Relaxing a region about 10 Å thicker around each of those boundaries changed its resistance by at most 2%. As a second code, SIESTA with TBtrans repeated 200 of our smaller ordered boundaries in PBEsol, on the same structures and by the same formula. Of those, 95 had a guest, and 183 were drawn at random. It gave no result on 2 more. Our DFT code's whole resistance differed from SIESTA's by a median 1.3%, and by at most 20%. In seven null tests, in which the guest was the host's own atom in a shaken supercell, the resistance came within 1.5% of the clean boundary's, and our margin for a real change is twice that. Without the refined run, what the guests add in the main method moved by a median 0.2% of the clean boundary's resistance, and by at most 3%, in 51 cells of 19 cases. A null test at copper's coherent twin was then 3.6% off, so without that run the margin is 7% at a boundary that reflects under a tenth.", "lab_check": "We found no usable measurement of what a known amount of an impurity adds to a boundary's resistance. On elemental metals' clean boundaries this method missed its lab check, as in earlier studies, since real polycrystals resisted up to several times as much.", "the_dilute_site": {"about": "In r²SCAN, PBEsol and RPBE, on r²SCAN's structures, scaled to each method's lattice, at a fixed length and at 0 K. A negative energy favours the boundary over the guest's lowest such site in the bulk. In 20 tests, twice the area moved such an energy by about 0.04 eV on average (3 to 6% of the mean size), and by 0.2 eV at most. The lab check above isn't of these energies.", "sort": "in place of Ru", "distance_from_the_boundary's_plane_A": 0.08, "segregation_energy_eV": {"r²SCAN": -1.64, "PBEsol": -1.64, "RPBE": -1.56}}, "by_coverage": [{"guests_per_nm2": 1.0, "guests'_spacing_along_their_rows_and_between_those_A": [9.4, 10.6], "doubts": ["Some of these results are doubtful; see the notes after them."], "results": {"r²SCAN": {"specific_resistance_fOhm_m2": 1.27, "conductance_per_fOhm_m2": 0.5, "perfect_crystal's_ballistic_conductance_per_fOhm_m2": 1.37, "percent_of_channels_reflected": 63.4, "program's_estimate_of_the_k_sum's_error_in_the_conductance_percent": 0.9}, "PBEsol": {"specific_resistance_fOhm_m2": 1.21, "conductance_per_fOhm_m2": 0.5153, "perfect_crystal's_ballistic_conductance_per_fOhm_m2": 1.37, "percent_of_channels_reflected": 62.3, "program's_estimate_of_the_k_sum's_error_in_the_conductance_percent": 0.8}, "LAK": {"specific_resistance_fOhm_m2": 1.34, "conductance_per_fOhm_m2": 0.4834, "perfect_crystal's_ballistic_conductance_per_fOhm_m2": 1.36, "percent_of_channels_reflected": 64.6, "program's_estimate_of_the_k_sum's_error_in_the_conductance_percent": 0.8}}, "clean_boundary's_specific_resistance_fOhm_m2": {"r²SCAN": 1.12, "PBEsol": 1.07, "LAK": 1.18}, "added_resistance_fOhm_m2": {"r²SCAN": 0.15, "PBEsol": 0.14, "LAK": 0.16}, "added_as_percent_of_the_clean": {"r²SCAN": 13, "PBEsol": 13, "LAK": 13}, "agreement": "All 3 methods with a value have it raise the resistance, by 13%.", "in_r²SCAN": {"guest's_neighbours_within_1.25_times_its_shortest_bonds_A": {"Ru": [2.39, 2.42], "Al": [2.51, 2.53, 2.68]}, "widening_over_the_clean_boundary_A": 0.11, "grains'_slide_from_the_start_A": 0.32, "largest_change_in_a_distance_under_3.5_A_from_the_start_A": 0.52, "guest's_Bader_charge_e": -0.87}, "notes_on_the_results": {"doubts": ["In r²SCAN and PBEsol and LAK this cell or the clean one lacks the second, refined self-consistent run, so their difference is less sure."]}}, {"guests_per_nm2": 3.0, "guests'_spacing_along_their_rows_and_between_those_A": [5.2, 6.5], "doubts": ["Some of these results are doubtful; see the notes after them."], "results": {"r²SCAN": {"specific_resistance_fOhm_m2": 2.06, "conductance_per_fOhm_m2": 0.3589, "perfect_crystal's_ballistic_conductance_per_fOhm_m2": 1.37, "percent_of_channels_reflected": 73.8, "program's_estimate_of_the_k_sum's_error_in_the_conductance_percent": 0.8}, "PBEsol": {"specific_resistance_fOhm_m2": 1.95, "conductance_per_fOhm_m2": 0.373, "perfect_crystal's_ballistic_conductance_per_fOhm_m2": 1.37, "percent_of_channels_reflected": 72.7, "program's_estimate_of_the_k_sum's_error_in_the_conductance_percent": 0.8}, "LAK": {"specific_resistance_fOhm_m2": 2.15, "conductance_per_fOhm_m2": 0.3472, "perfect_crystal's_ballistic_conductance_per_fOhm_m2": 1.36, "percent_of_channels_reflected": 74.5, "program's_estimate_of_the_k_sum's_error_in_the_conductance_percent": 0.8}}, "clean_boundary's_specific_resistance_fOhm_m2": {"r²SCAN": 1.12, "PBEsol": 1.07, "LAK": 1.18}, "added_resistance_fOhm_m2": {"r²SCAN": 0.94, "PBEsol": 0.88, "LAK": 0.97}, "added_as_percent_of_the_clean": {"r²SCAN": 84, "PBEsol": 82, "LAK": 82}, "agreement": "All 3 methods with a value have it raise the resistance, by 82% to 84%.", "in_r²SCAN": {"guest's_neighbours_within_1.25_times_its_shortest_bonds_A": {"Ru": [2.37, 2.4], "Al": [2.46, 2.78, 2.83]}, "widening_over_the_clean_boundary_A": 0.43, "grains'_slide_from_the_start_A": 0.3, "largest_change_in_a_distance_under_3.5_A_from_the_start_A": 0.94, "guest's_Bader_charge_e": -0.8}, "notes_on_the_results": {"doubts": ["From its start at the searched site the grains slid by 0.3 Å, and neighbours' distances changed by up to 0.9 Å. So the boundary has changed its form, and the added resistance includes that.", "In r²SCAN and PBEsol and LAK this cell or the clean one lacks the second, refined self-consistent run, so their difference is less sure."]}}], "the_boundary": {"about": "In r²SCAN, for the clean boundary in the periodic bicrystal. A bond joins unlike atoms within 3.23 Å. An atom is disturbed if its neighbours lie, as a root mean square, over a tenth of the shortest bond from their places in either grain.", "lattice_constants_A": [2.983, 2.983, 2.983], "energy_J_m2": 1.542, "excess_volume_A3_per_A2": 0.24, "repeat's_area_A2": 33.3, "the_boundary's_plane_is": "no mirror or glide plane", "disturbed_atoms_per_nm2": 36.0, "net_bonds_missing_per_nm2": 9.0, "shortest_distances_A": {"bicrystal": {"Al–Al": 2.7, "Al–Ru": 2.43, "Ru–Ru": 2.59}, "bulk": {"Al–Al": 2.98, "Al–Ru": 2.58, "Ru–Ru": 2.98}}}, "structure_at_3.0_guests_per_nm2": {"guest's_place_among_the_atoms_between_counted_from_0": 23, "repeat_in_the_plane_A": [[5.1668, 0.0, 0.0], [1.7223, 6.4441, 0.0]], "lower_crystal": {"fills_the_heights_below_A": 3.228, "vectors_A": [[-5.1668, 0.0, 0.0], [-1.7223, -6.4441, 0.0], [1.7223, 2.3015, 0.7972]], "atoms_A": [["Ru", 1.767, 6.366, 6.018], ["Al", 2.628, 6.827, 8.41]]}, "atoms_between_A": [["Al", 6.072, 5.912, 3.633], ["Ru", 3.489, 5.906, 3.624], ["Al", 0.9, 1.762, 4.422], ["Ru", 3.483, 1.768, 4.425], ["Al", 2.629, 4.072, 5.23], ["Ru", 5.215, 4.065, 5.211], ["Al", 4.345, 6.363, 6.02], ["Ru", 1.761, 6.376, 6.028], ["Ru", 1.761, 2.218, 6.801], ["Al", 4.347, 2.237, 6.816], ["Al", 6.072, 4.528, 7.599], ["Ru", 3.491, 4.526, 7.618], ["Ru", 3.494, 0.405, 8.401], ["Al", 0.933, 0.388, 8.441], ["Al", 2.626, 2.671, 9.161], ["Ru", 5.222, 2.696, 9.237], ["Al", 4.343, 5.022, 9.971], ["Ru", 1.792, 4.967, 9.993], ["Al", 4.415, 0.77, 10.711], ["Ru", 1.793, 0.895, 10.957], ["Al", 5.93, 3.232, 11.573], ["Al", 2.605, 5.423, 12.333], ["Ru", 5.224, 5.458, 12.352], ["Cl", 2.903, 2.4, 12.46], ["Ru", 1.796, 0.799, 13.819], ["Al", 4.45, 0.688, 14.015], ["Ru", 1.656, 4.744, 14.648], ["Al", 4.241, 4.906, 14.672], ["Ru", 5.395, 2.638, 15.41], ["Al", 2.794, 2.55, 15.534], ["Al", 0.923, 0.221, 16.245], ["Ru", 3.515, 0.256, 16.265], ["Ru", 3.524, 4.409, 17.058], ["Al", 6.109, 4.437, 17.129], ["Al", 4.385, 2.114, 17.836], ["Ru", 1.783, 2.1, 17.833], ["Ru", 1.789, 6.266, 18.661], ["Al", 4.371, 6.259, 18.655], ["Al", 2.637, 3.948, 19.44], ["Ru", 5.218, 3.953, 19.464], ["Al", 0.928, 1.659, 20.239], ["Ru", 3.505, 1.657, 20.239], ["Al", 6.089, 5.8, 21.044], ["Ru", 3.504, 5.795, 21.045], ["Al", 4.368, 3.493, 21.846], ["Ru", 1.789, 3.495, 21.841]], "upper_crystal": {"fills_the_heights_above_A": 22.24, "vectors_A": [[5.1668, 0.0, 0.0], [1.7223, 6.4441, 0.0], [-1.7223, -2.3015, 0.7972]], "atoms_A": [["Ru", 3.513, 0.272, 16.261], ["Al", 2.652, -0.188, 18.653]]}}, "run_times": ["r²SCAN relaxation between two leads, in our DFT code (82 atoms): 14 s on one H200.", "r²SCAN relaxation of a bicrystal and its third vector, in our DFT code, 2 runs (180 atoms): 147 to 694 s each on 32 vCPUs (AMD EPYC, Intel Xeon).", "r²SCAN relaxation between two leads, in our DFT code, 2 runs (82 to 246 atoms): 149 to 550 s each on 32 vCPUs (AMD EPYC 9755, Intel Xeon).", "r²SCAN transmission in our DFT code (366 atoms): 463 s on one H100.", "PBEsol transmission in our DFT code (366 atoms): 419 s on one H100.", "LAK transmission in our DFT code (366 atoms): 608 s on one H100.", "r²SCAN transmission in our DFT code, 2 runs (122 atoms): 1,322 to 1,504 s each on 32 vCPUs (Intel Xeon).", "PBEsol transmission in our DFT code, 2 runs (122 atoms): 1,367 to 1,613 s each on 32 vCPUs (AMD EPYC 9755, Intel Xeon).", "LAK transmission in our DFT code, 2 runs (122 atoms): 737 to 1,176 s each on 32 vCPUs (AMD EPYC, Intel Xeon).", "r²SCAN relaxation of a bicrystal and its third vector, in our DFT code, 2 runs (60 atoms): 143 to 242 s each on 16 vCPUs (AMD EPYC 9755)."]}